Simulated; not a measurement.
{"formula": "Sr3Bi2V3O14", "space_group": "P-1", "property": "Bader charges", "method": {"name": "r²SCAN, with Bader's analysis of the density", "program": "our DFT code", "known_error": "In our tests on over 100 crystals, our DFT code's and VASP's mean charges of an element differed by 0.01 e in the median, and by about 0.3 e at most, in perchlorates, where our DFT code's match a calculation with all the electrons."}, "notes": ["Sites are numbered by element in the order of the structure's list, and are given only where an element's atoms differ by 0.05 e or more.", "A Bader charge is not an oxidation state: in a salt it's usually smaller, and in an alloy it also counts how the atoms share the space.", "Our own script averages the atoms' charges, and gives any maximum of the density on a bond between two like atoms of a non-metal or metalloid to those atoms.", "Electrons between the atoms, as in an electride, count as an atom's unless the density has a maximum there.", "The values leave out spin–orbit coupling."], "caution": "The crystal's structure or ground state is in some doubt; see the notes after the results.", "values": {"mean_charges_e": {"Sr": 1.68, "Bi": 2.08, "V": 2.24, "O": -1.14}, "charges_of_unlike_sites_e": {"O1": -1.13, "O2": -1.08, "O3": -1.17, "O4": -1.16, "O5": -1.21, "O6": -1.14, "O7": -1.12, "O8": -1.06, "O9": -1.11, "O10": -1.16, "O11": -1.2, "O12": -1.16, "O13": -1.15, "O14": -1.08}, "mean_basin_volumes_Å3": {"Sr": 16.8, "Bi": 17.9, "V": 7.4, "O": 15.2}}, "structure": {"cell": {"a": 7.039, "b": 7.122, "c": 13.818, "alpha": 96.68, "beta": 97.24, "gamma": 108.55}, "sites": [["Sr", "2i", 0.24, 0.3416, 0.3179], ["Sr", "2i", 0.2454, 0.9113, 0.0589], ["Sr", "2i", 0.2515, 0.7916, 0.5433], ["Bi", "2i", 0.2552, 0.621, 0.8173], ["Bi", "2i", 0.2532, 0.0943, 0.7993], ["V", "2i", 0.2391, 0.8487, 0.2942], ["V", "2i", 0.2376, 0.3864, 0.0578], ["V", "2i", 0.3013, 0.3383, 0.5823], ["O", "2i", 0.0276, 0.3932, 0.1058], ["O", "2i", 0.0843, 0.6278, 0.316], ["O", "2i", 0.1008, 0.9645, 0.2229], ["O", "2i", 0.1316, 0.3442, 0.4844], ["O", "2i", 0.1484, 0.7981, 0.7219], ["O", "2i", 0.1509, 0.1821, 0.9639], ["O", "2i", 0.2057, 0.1274, 0.6359], ["O", "2i", 0.3452, 0.5983, 0.0123], ["O", "2i", 0.3533, 1.0109, 0.3997], ["O", "2i", 0.3665, 0.5602, 0.6658], ["O", "2i", 0.37, 0.9218, 0.8968], ["O", "2i", 0.3909, 0.3262, 0.1485], ["O", "2i", 0.4117, 0.8104, 0.2222], ["O", "2i", 0.4742, 0.6578, 0.4464]], "relaxed_in": "r²SCAN", "starting_structure": "a calculated one from the Alexandria database"}, "ground_state": {"method": "r²SCAN", "program": "our DFT code", "energy_above_hull_meV_per_atom": 50, "magnetic_order": "none"}, "notes_on_the_results": {"notes": ["The remaining notes are on the crystal's structure and ground state.", "The ground state's Fermi level lies about 0.2 eV below a gap of about 2.9 eV, with 2 holes between them for every 44 atoms. A functional without exact exchange, or a high symmetry, can spread out a carrier that the real crystal traps."]}, "run_times": {"this_property": ["Our DFT code, r²SCAN single point with Bader charges (44 atoms, 168 k-points): 73 s on 16 vCPUs (AMD EPYC)."]}}